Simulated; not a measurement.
{"material": "amorphous Zr₀.₆Ga₀.₄O₁.₈ on 4H-SiC", "family": "amorphous insulators on GaN and silicon carbide", "design": {"channel": "4H-SiC", "host": "Zr", "guest": "Ga", "share": 0.4, "nitrogen": 0}, "what": "one periodic stack of amorphous Zr₀.₆Ga₀.₄O₁.₈ and 4H-SiC(0001), with two interfaces", "formula": "Ga14Zr21C120H24O75Si120", "method": "Quenched from the melt with the learned potential PET-MAD, and partly relaxed in r²SCAN with the channel's inner planes held. The barriers use this stack's line-up, HSE06 edges for the channel, and dielectric-dependent PBE0 edges for the vibrating glass. The channel is two mirrored halves, whose backs are capped with hydrogen and face each other across a gap.", "check_against_measurements": {"summary": "Barriers for holes were compared with 18 photoemission values from three groups, mostly of simple oxides on GaN. A change of insulator within one group's values was 0.63 eV off, against 1.03 eV for predicting no change, but among the metal oxides alone it was hardly better than predicting no change. Barriers for electrons failed the same check (1.6 eV off, no better than no change), and oxynitrides, the interface's own dipole and the other properties are unchecked.", "properties": {"barrier for holes": {"bar": "missed, with an error in a change of 0.63 eV, where 0.5 was allowed and predicting no change gives 1.03", "least_change_taken_as_resolved": "0.65 eV"}}, "failed": {"barrier for electrons": "an error in a change of 1.63 eV, against a bar of 0.50 and 1.60 for predicting no change"}}, "known_limit": "Against 12 measured cases on GaN and SiC, ten of this method's conduction edges were within about 0.8 eV, as often high as low. MgO's was about 3 eV too low, and that of an oxide of Al and Ti 1.5 eV too high. So a change in the barrier for electrons between insulators was no better than predicting none.", "caveats": ["By our own rule, a cell is partly crystallised if its cations' strongest Bragg peak is over half a perfect crystal's. Glassy ones have 0.15 to 0.4 of it, and some lie between.", "The hybrid's gaps of these glasses can miss those of real films by about 2 eV either way. Silica's is 9.9 eV against a measured 8.9 (Afanas'ev and Stesmans, 2000), and MgO's barriers on GaN are 2.3 eV for holes and 0.1 for electrons, against a measured 1.2 and 2.8 (Supardan and colleagues, 2019)."], "quench_ps": 14.1, "partly_crystallised": false, "strongest_bragg_peak_of_the_cations": 0.39, "barriers_ev": {"electrons": 0.816, "holes": 1.572}, "r2scan_gap_at_one_k_point_ev": 1.658, "largest_force_left_ev_angstrom": 0.107, "structure_from_learned_potential": {"lattice_angstrom": [[9.228, 5.328, 0.0], [-9.228, 5.328, 0.0], [0.0, 0.0, 44.514]], "sites_fractional": [["Si", 0.0024, 0.503, 0.6154], ["Si", 0.1703, 0.8358, 0.6151], ["Si", 0.0034, 0.0006, 0.6168], ["Si", 0.1662, 0.3337, 0.6162], ["Si", 0.3381, 0.6677, 0.6169], ["Si", 0.3361, 0.1683, 0.6155], ["Si", 0.5035, 0.502, 0.6164], ["Si", 0.6719, 0.837, 0.6165], ["Si", 0.5031, 0.0022, 0.6157], ["Si", 0.6689, 0.3339, 0.615], ["Si", 0.8382, 0.6689, 0.6158], ["Si", 0.8356, 0.1688, 0.6153], ["C", 0.171, 0.6685, 0.6021], ["C", 0.3365, 0.0011, 0.6013], ["C", 0.1681, 0.1677, 0.6022], ["C", 0.3357, 0.5003, 0.6024], ["C", 0.5039, 0.8353, 0.6024], ["C", 0.5025, 0.3359, 0.6016], ["C", 0.6703, 0.6693, 0.6022], ["C", 0.8366, 0.0022, 0.602], ["C", 0.6685, 0.1671, 0.6014], ["C", 0.8358, 0.502, 0.6014], ["C", 0.0033, 0.8346, 0.6015], ["C", 0.0007, 0.3355, 0.6014], ["Si", 0.1675, 0.6669, 0.5594], ["Si", 0.3338, 1.0, 0.559], ["Si", 0.1666, 0.1667, 0.5595], ["Si", 0.3338, 0.5, 0.5596], ["Si", 0.5007, 0.8336, 0.5595], ["Si", 0.5002, 0.334, 0.5592], ["Si", 0.6672, 0.6672, 0.5595], ["Si", 0.8338, 0.0002, 0.5594], ["Si", 0.6668, 0.1665, 0.559], ["Si", 0.8338, 0.5005, 0.5591], ["Si", 0.0004, 0.8336, 0.5592], ["Si", 0.9999, 0.3336, 0.5591], ["C", 0.1667, 0.5, 0.545], ["C", 0.3333, 0.8333, 0.545], ["C", 0.1667, 1.0, 0.545], ["C", 0.3333, 0.3333, 0.545], ["C", 0.5, 0.6667, 0.545], ["C", 0.5, 0.1667, 0.545], ["C", 0.6667, 0.5, 0.545], ["C", 0.8333, 0.8333, 0.545], ["C", 0.6667, 1.0, 0.545], ["C", 0.8333, 0.3333, 0.545], ["C", 0.0, 0.6667, 0.545], ["C", 0.0, 0.1667, 0.545], ["Si", 0.1667, 0.5, 0.5025], ["Si", 0.3333, 0.8333, 0.5025], ["Si", 0.1667, 1.0, 0.5025], ["Si", 0.3333, 0.3333, 0.5025], ["Si", 0.5, 0.6667, 0.5025], ["Si", 0.5, 0.1667, 0.5025], ["Si", 0.6667, 0.5, 0.5025], ["Si", 0.8333, 0.8333, 0.5025], ["Si", 0.6667, 1.0, 0.5025], ["Si", 0.8333, 0.3333, 0.5025], ["Si", 0.0, 0.6667, 0.5025], ["Si", 0.0, 0.1667, 0.5025], ["C", 0.1667, 0.6667, 0.4883], ["C", 0.3333, 0.0, 0.4883], ["C", 0.1667, 0.1667, 0.4883], ["C", 0.3333, 0.5, 0.4883], ["C", 0.5, 0.8333, 0.4883], ["C", 0.5, 0.3333, 0.4883], ["C", 0.6667, 0.6667, 0.4883], ["C", 0.8333, 0.0, 0.4883], ["C", 0.6667, 0.1667, 0.4883], ["C", 0.8333, 0.5, 0.4883], ["C", 0.0, 0.8333, 0.4883], ["C", 0.0, 0.3333, 0.4883], ["Si", 0.1667, 0.6667, 0.4459], ["Si", 0.3333, 0.0, 0.4459], ["Si", 0.1667, 0.1667, 0.4459], ["Si", 0.3333, 0.5, 0.4459], ["Si", 0.5, 0.8333, 0.4459], ["Si", 0.5, 0.3333, 0.4459], ["Si", 0.6667, 0.6667, 0.4459], ["Si", 0.8333, 0.0, 0.4459], ["Si", 0.6667, 0.1667, 0.4459], ["Si", 0.8333, 0.5, 0.4459], ["Si", 0.0, 0.8333, 0.4459], ["Si", 0.0, 0.3333, 0.4459], ["C", 1.0, 0.5, 0.4319], ["C", 0.1667, 0.8333, 0.4319], ["C", 0.0, 0.0, 0.4319], ["C", 0.1667, 0.3333, 0.4319], ["C", 0.3333, 0.6667, 0.4319], ["C", 0.3333, 0.1667, 0.4319], ["C", 0.5, 0.5, 0.4319], ["C", 0.6667, 0.8333, 0.4319], ["C", 0.5, 1.0, 0.4319], ["C", 0.6667, 0.3333, 0.4319], ["C", 0.8333, 0.6667, 0.4319], ["C", 0.8333, 0.1667, 0.4319], ["Si", 1.0, 0.5, 0.3894], ["Si", 0.1667, 0.8333, 0.3894], ["Si", 0.0, 0.0, 0.3894], ["Si", 0.1667, 0.3333, 0.3894], ["Si", 0.3333, 0.6667, 0.3894], ["Si", 0.3333, 0.1667, 0.3894], ["Si", 0.5, 0.5, 0.3894], ["Si", 0.6667, 0.8333, 0.3894], ["Si", 0.5, 1.0, 0.3894], ["Si", 0.6667, 0.3333, 0.3894], ["Si", 0.8333, 0.6667, 0.3894], ["Si", 0.8333, 0.1667, 0.3894], ["C", 0.1667, 0.6667, 0.3752], ["C", 0.3333, 0.0, 0.3752], ["C", 0.1667, 0.1667, 0.3752], ["C", 0.3333, 0.5, 0.3752], ["C", 0.5, 0.8333, 0.3752], ["C", 0.5, 0.3333, 0.3752], ["C", 0.6667, 0.6667, 0.3752], ["C", 0.8333, 0.0, 0.3752], ["C", 0.6667, 0.1667, 0.3752], ["C", 0.8333, 0.5, 0.3752], ["C", 0.0, 0.8333, 0.3752], ["C", 0.0, 0.3333, 0.3752], ["H", 0.1667, 0.6667, 0.3512], ["H", 0.3333, 0.0, 0.3512], ["H", 0.1667, 0.1667, 0.3512], ["H", 0.3333, 0.5, 0.3512], ["H", 0.5, 0.8333, 0.3512], ["H", 0.5, 0.3333, 0.3512], ["H", 0.6667, 0.6667, 0.3512], ["H", 0.8333, 0.0, 0.3512], ["H", 0.6667, 0.1667, 0.3512], ["H", 0.8333, 0.5, 0.3512], ["H", 0.0, 0.8333, 0.3512], ["H", 0.0, 0.3333, 0.3512], ["Si", 0.9949, 0.5056, 0.9977], ["Si", 0.1622, 0.8352, 0.0013], ["Si", 0.9986, 0.003, 0.9995], ["Si", 0.1638, 0.3355, 0.9981], ["Si", 0.3285, 0.6676, 0.9991], ["Si", 0.3316, 0.1712, 0.9994], ["Si", 0.4966, 0.4999, 0.9998], ["Si", 0.6657, 0.8331, 0.999], ["Si", 0.4994, 0.002, 0.0079], ["Si", 0.6669, 0.3381, 0.0006], ["Si", 0.8326, 0.6713, 0.9999], ["Si", 0.8343, 0.1691, 0.999], ["C", 0.1643, 0.6686, 0.0135], ["C", 0.3326, 0.0039, 0.0138], ["C", 0.1656, 0.1694, 0.0138], ["C", 0.3307, 0.502, 0.0134], ["C", 0.4982, 0.8338, 0.0138], ["C", 0.4977, 0.3343, 0.0137], ["C", 0.6631, 0.6669, 0.0138], ["C", 0.8311, 0.001, 0.0132], ["C", 0.6673, 0.1688, 0.014], ["C", 0.8315, 0.5033, 0.0146], ["C", 0.9986, 0.8379, 0.0151], ["C", 0.9981, 0.3378, 0.0127], ["Si", 0.1653, 0.6657, 0.0562], ["Si", 0.3325, 0.0008, 0.0574], ["Si", 0.1665, 0.1675, 0.0562], ["Si", 0.3323, 0.4998, 0.0561], ["Si", 0.4997, 0.8325, 0.0572], ["Si", 0.4994, 0.3342, 0.0564], ["Si", 0.6663, 0.6666, 0.0563], ["Si", 0.8335, 0.0, 0.0561], ["Si", 0.6679, 0.1677, 0.0573], ["Si", 0.8335, 0.501, 0.0564], ["Si", 0.9993, 0.8339, 0.0568], ["Si", 0.0001, 0.3345, 0.0557], ["C", 0.1667, 0.5, 0.0706], ["C", 0.3333, 0.8333, 0.0706], ["C", 0.1667, 1.0, 0.0706], ["C", 0.3333, 0.3333, 0.0706], ["C", 0.5, 0.6667, 0.0706], ["C", 0.5, 0.1667, 0.0706], ["C", 0.6667, 0.5, 0.0706], ["C", 0.8333, 0.8333, 0.0706], ["C", 0.6667, 1.0, 0.0706], ["C", 0.8333, 0.3333, 0.0706], ["C", 0.0, 0.6667, 0.0706], ["C", 0.0, 0.1667, 0.0706], ["Si", 0.1667, 0.5, 0.1131], ["Si", 0.3333, 0.8333, 0.1131], ["Si", 0.1667, 1.0, 0.1131], ["Si", 0.3333, 0.3333, 0.1131], ["Si", 0.5, 0.6667, 0.1131], ["Si", 0.5, 0.1667, 0.1131], ["Si", 0.6667, 0.5, 0.1131], ["Si", 0.8333, 0.8333, 0.1131], ["Si", 0.6667, 1.0, 0.1131], ["Si", 0.8333, 0.3333, 0.1131], ["Si", 0.0, 0.6667, 0.1131], ["Si", 0.0, 0.1667, 0.1131], ["C", 0.1667, 0.6667, 0.1273], ["C", 0.3333, 0.0, 0.1273], ["C", 0.1667, 0.1667, 0.1273], ["C", 0.3333, 0.5, 0.1273], ["C", 0.5, 0.8333, 0.1273], ["C", 0.5, 0.3333, 0.1273], ["C", 0.6667, 0.6667, 0.1273], ["C", 0.8333, 0.0, 0.1273], ["C", 0.6667, 0.1667, 0.1273], ["C", 0.8333, 0.5, 0.1273], ["C", 0.0, 0.8333, 0.1273], ["C", 0.0, 0.3333, 0.1273], ["Si", 0.1667, 0.6667, 0.1697], ["Si", 0.3333, 0.0, 0.1697], ["Si", 0.1667, 0.1667, 0.1697], ["Si", 0.3333, 0.5, 0.1697], ["Si", 0.5, 0.8333, 0.1697], ["Si", 0.5, 0.3333, 0.1697], ["Si", 0.6667, 0.6667, 0.1697], ["Si", 0.8333, 0.0, 0.1697], ["Si", 0.6667, 0.1667, 0.1697], ["Si", 0.8333, 0.5, 0.1697], ["Si", 0.0, 0.8333, 0.1697], ["Si", 0.0, 0.3333, 0.1697], ["C", 1.0, 0.5, 0.1837], ["C", 0.1667, 0.8333, 0.1837], ["C", 0.0, 0.0, 0.1837], ["C", 0.1667, 0.3333, 0.1837], ["C", 0.3333, 0.6667, 0.1837], ["C", 0.3333, 0.1667, 0.1837], ["C", 0.5, 0.5, 0.1837], ["C", 0.6667, 0.8333, 0.1837], ["C", 0.5, 1.0, 0.1837], ["C", 0.6667, 0.3333, 0.1837], ["C", 0.8333, 0.6667, 0.1837], ["C", 0.8333, 0.1667, 0.1837], ["Si", 1.0, 0.5, 0.2263], ["Si", 0.1667, 0.8333, 0.2263], ["Si", 0.0, 0.0, 0.2263], ["Si", 0.1667, 0.3333, 0.2263], ["Si", 0.3333, 0.6667, 0.2263], ["Si", 0.3333, 0.1667, 0.2263], ["Si", 0.5, 0.5, 0.2263], ["Si", 0.6667, 0.8333, 0.2263], ["Si", 0.5, 1.0, 0.2263], ["Si", 0.6667, 0.3333, 0.2263], ["Si", 0.8333, 0.6667, 0.2263], ["Si", 0.8333, 0.1667, 0.2263], ["C", 0.1667, 0.6667, 0.2404], ["C", 0.3333, 0.0, 0.2404], ["C", 0.1667, 0.1667, 0.2404], ["C", 0.3333, 0.5, 0.2404], ["C", 0.5, 0.8333, 0.2404], ["C", 0.5, 0.3333, 0.2404], ["C", 0.6667, 0.6667, 0.2404], ["C", 0.8333, 0.0, 0.2404], ["C", 0.6667, 0.1667, 0.2404], ["C", 0.8333, 0.5, 0.2404], ["C", 0.0, 0.8333, 0.2404], ["C", 0.0, 0.3333, 0.2404], ["H", 0.1667, 0.6667, 0.2645], ["H", 0.3333, 0.0, 0.2645], ["H", 0.1667, 0.1667, 0.2645], ["H", 0.3333, 0.5, 0.2645], ["H", 0.5, 0.8333, 0.2645], ["H", 0.5, 0.3333, 0.2645], ["H", 0.6667, 0.6667, 0.2645], ["H", 0.8333, 0.0, 0.2645], ["H", 0.6667, 0.1667, 0.2645], ["H", 0.8333, 0.5, 0.2645], ["H", 0.0, 0.8333, 0.2645], ["H", 0.0, 0.3333, 0.2645], ["O", 0.3264, 0.7069, 0.7629], ["Ga", 0.8029, 0.9661, 0.7428], ["O", 0.342, 0.1071, 0.87], ["O", 0.6682, 0.3294, 0.9649], ["O", 0.5306, 0.3216, 0.913], ["O", 0.6802, 0.8417, 0.6542], ["Zr", 0.1665, 0.158, 0.8645], ["O", 0.1272, 0.6129, 0.8086], ["O", 0.6526, 0.5411, 0.8684], ["O", 0.3928, 0.4895, 0.908], ["Ga", 0.0268, 0.7077, 0.8184], ["O", 0.8447, 0.6716, 0.6531], ["O", 0.5179, 0.5132, 0.6539], ["Zr", 0.3393, 0.3738, 0.8058], ["O", 0.2681, 0.8711, 0.8294], ["O", 0.1591, 0.3276, 0.9616], ["O", 0.0747, 0.2805, 0.857], ["O", 0.6745, 0.0628, 0.8479], ["O", 0.4036, 0.6577, 0.8348], ["Zr", 0.49, 0.5827, 0.8651], ["Zr", 0.3322, 0.0143, 0.6816], ["O", 0.5478, 0.8561, 0.7069], ["Zr", 0.5889, 0.9614, 0.8867], ["Zr", 0.0587, 0.6856, 0.6875], ["Ga", 0.0791, 0.1145, 0.7175], ["O", 0.6697, 0.3358, 0.6514], ["O", 0.0913, 0.854, 0.9149], ["Ga", 0.8141, 0.3825, 0.7389], ["O", 0.3795, 0.8727, 0.8896], ["O", 0.0598, 0.8659, 0.796], ["O", 0.2504, 0.8314, 0.7089], ["O", 0.1837, 0.1748, 0.9147], ["O", 0.8523, 0.5255, 0.705], ["Zr", 0.985, 0.1912, 0.9311], ["O", 0.5467, 0.5212, 0.8111], ["O", 0.9927, 0.4371, 0.7568], ["O", 0.7905, 0.8027, 0.76], ["O", 0.3399, 0.6747, 0.9625], ["Ga", 0.41, 0.2115, 0.7376], ["O", 0.5721, 0.761, 0.8964], ["O", 0.947, 0.3381, 0.9103], ["O", 0.1478, 0.3325, 0.6523], ["O", 0.3248, 0.1657, 0.962], ["O", 0.8597, 0.5596, 0.9115], ["Ga", 0.8528, 0.8438, 0.6765], ["Ga", 0.8387, 0.5634, 0.8688], ["O", 0.0055, 0.5101, 0.6526], ["Zr", 0.3394, 0.0561, 0.8054], ["O", 0.0048, 0.0164, 0.9623], ["Ga", 0.9424, 0.9373, 0.7881], ["Zr", 0.2086, 0.5015, 0.7406], ["O", 0.6702, 0.016, 0.7533], ["O", 0.7763, 0.5345, 0.7574], ["O", 0.8319, 0.5561, 0.8214], ["O", 0.507, 0.009, 0.6533], ["Zr", 0.5336, 0.2977, 0.8686], ["O", 0.1092, 0.2997, 0.7148], ["Zr", 0.0085, 0.3455, 0.6809], ["Ga", 0.3766, 0.328, 0.9318], ["O", 0.9851, 0.523, 0.9614], ["Zr", 0.7611, 0.3475, 0.9252], ["O", 0.5079, 0.0772, 0.7089], ["Ga", 0.1556, 0.0081, 0.9416], ["Ga", 0.8188, 0.6882, 0.7328], ["O", 0.4804, 0.9403, 0.7952], ["Zr", 0.6621, 0.4697, 0.6815], ["Zr", 0.6722, 0.0588, 0.6869], ["O", 0.8602, 0.0729, 0.8954], ["O", 0.7561, 0.3571, 0.8716], ["O", 0.8271, 0.0062, 0.8025], ["O", 0.5314, 0.232, 0.8215], ["O", 0.6911, 0.675, 0.7002], ["O", 0.3624, 0.0418, 0.7601], ["O", 0.1764, 0.839, 0.6527], ["O", 0.6461, 0.8161, 0.9629], ["O", 0.8634, 0.005, 0.7025], ["Zr", 0.2023, 0.8805, 0.8751], ["O", 0.1969, 0.4145, 0.7846], ["O", 0.5495, 0.3468, 0.7138], ["Zr", 0.8763, 0.2381, 0.8668], ["O", 0.9982, 0.9878, 0.6531], ["O", 0.6468, 0.1399, 0.9085], ["O", 0.0033, 0.0717, 0.7557], ["O", 0.031, 0.6859, 0.8607], ["Zr", 0.6629, 0.431, 0.7946], ["Zr", 0.4864, 0.6627, 0.9371], ["O", 0.8368, 0.171, 0.9624], ["O", 0.3535, 0.6688, 0.6533], ["O", 0.2242, 0.1573, 0.8163], ["O", 0.6966, 0.2683, 0.772], ["O", 0.8412, 0.6868, 0.9642], ["O", 0.0624, 0.955, 0.8602], ["O", 0.8798, 0.2896, 0.819], ["O", 0.8123, 0.2521, 0.7073], ["O", 0.3406, 0.1591, 0.6515], ["O", 0.9738, 0.8121, 0.7064], ["Ga", 0.9848, 0.6866, 0.9408], ["O", 0.4244, 0.3114, 0.7726], ["Zr", 0.7062, 0.0982, 0.7996], ["Zr", 0.4438, 0.9095, 0.7445], ["Zr", 0.4921, 0.6675, 0.6842], ["O", 0.1139, 0.5405, 0.7043], ["O", 0.1588, 0.8478, 0.9653], ["O", 0.484, 0.4912, 0.9624], ["O", 0.2496, 0.1147, 0.7113], ["Ga", 0.3328, 0.7437, 0.8088], ["Ga", 0.0283, 0.4232, 0.7968], ["O", 0.8329, 0.1736, 0.6527], ["O", 0.3745, 0.3629, 0.8546], ["O", 0.3848, 0.5453, 0.7176]]}, "structure_after_r2scan": {"lattice_angstrom": [[9.228, 5.328, 0.0], [-9.228, 5.328, 0.0], [0.0, 0.0, 44.514]], "sites_fractional": [["Si", 0.9994, 0.5007, 0.6153], ["Si", 0.167, 0.833, 0.6152], ["Si", 0.9996, 0.9975, 0.617], ["Si", 0.1633, 0.3314, 0.6161], ["Si", 0.3349, 0.6653, 0.6165], ["Si", 0.3332, 0.1657, 0.6158], ["Si", 0.5002, 0.4991, 0.6161], ["Si", 0.6681, 0.834, 0.6164], ["Si", 0.5, 0.9999, 0.6157], ["Si", 0.6665, 0.3319, 0.6148], ["Si", 0.8347, 0.6658, 0.6157], ["Si", 0.832, 0.1654, 0.6153], ["C", 0.1681, 0.6665, 0.6021], ["C", 0.3335, 0.9988, 0.6015], ["C", 0.1655, 0.1653, 0.6025], ["C", 0.3329, 0.498, 0.6023], ["C", 0.501, 0.8333, 0.6023], ["C", 0.4996, 0.3331, 0.6017], ["C", 0.6673, 0.6669, 0.6022], ["C", 0.8338, 0.9995, 0.6021], ["C", 0.6658, 0.1651, 0.6014], ["C", 0.8332, 0.4998, 0.6013], ["C", 0.0004, 0.8323, 0.6017], ["C", 0.9978, 0.333, 0.6015], ["Si", 0.1671, 0.6666, 0.5594], ["Si", 0.3333, 0.9996, 0.5592], ["Si", 0.1662, 0.1662, 0.5597], ["Si", 0.3332, 0.4994, 0.5596], ["Si", 0.5003, 0.8333, 0.5595], ["Si", 0.4996, 0.3334, 0.5593], ["Si", 0.6668, 0.6668, 0.5595], ["Si", 0.8334, 0.9998, 0.5595], ["Si", 0.6664, 0.1661, 0.559], ["Si", 0.8334, 0.5001, 0.559], ["Si", 0.0, 0.8332, 0.5593], ["Si", 0.9993, 0.3332, 0.5592], ["C", 0.1667, 0.5, 0.545], ["C", 0.3333, 0.8333, 0.545], ["C", 0.1667, 1.0, 0.545], ["C", 0.3333, 0.3333, 0.545], ["C", 0.5, 0.6667, 0.545], ["C", 0.5, 0.1667, 0.545], ["C", 0.6667, 0.5, 0.545], ["C", 0.8333, 0.8333, 0.545], ["C", 0.6667, 1.0, 0.545], ["C", 0.8333, 0.3333, 0.545], ["C", 0.0, 0.6667, 0.545], ["C", 0.0, 0.1667, 0.545], ["Si", 0.1667, 0.5, 0.5025], ["Si", 0.3333, 0.8333, 0.5025], ["Si", 0.1667, 1.0, 0.5025], ["Si", 0.3333, 0.3333, 0.5025], ["Si", 0.5, 0.6667, 0.5025], ["Si", 0.5, 0.1667, 0.5025], ["Si", 0.6667, 0.5, 0.5025], ["Si", 0.8333, 0.8333, 0.5025], ["Si", 0.6667, 1.0, 0.5025], ["Si", 0.8333, 0.3333, 0.5025], ["Si", 0.0, 0.6667, 0.5025], ["Si", 0.0, 0.1667, 0.5025], ["C", 0.1667, 0.6667, 0.4883], ["C", 0.3333, 0.0, 0.4883], ["C", 0.1667, 0.1667, 0.4883], ["C", 0.3333, 0.5, 0.4883], ["C", 0.5, 0.8333, 0.4883], ["C", 0.5, 0.3333, 0.4883], ["C", 0.6667, 0.6667, 0.4883], ["C", 0.8333, 0.0, 0.4883], ["C", 0.6667, 0.1667, 0.4883], ["C", 0.8333, 0.5, 0.4883], ["C", 0.0, 0.8333, 0.4883], ["C", 0.0, 0.3333, 0.4883], ["Si", 0.1667, 0.6667, 0.4459], ["Si", 0.3333, 0.0, 0.4459], ["Si", 0.1667, 0.1667, 0.4459], ["Si", 0.3333, 0.5, 0.4459], ["Si", 0.5, 0.8333, 0.4459], ["Si", 0.5, 0.3333, 0.4459], ["Si", 0.6667, 0.6667, 0.4459], ["Si", 0.8333, 0.0, 0.4459], ["Si", 0.6667, 0.1667, 0.4459], ["Si", 0.8333, 0.5, 0.4459], ["Si", 0.0, 0.8333, 0.4459], ["Si", 0.0, 0.3333, 0.4459], ["C", 1.0, 0.5, 0.4319], ["C", 0.1667, 0.8333, 0.4319], ["C", 0.0, 0.0, 0.4319], ["C", 0.1667, 0.3333, 0.4319], ["C", 0.3333, 0.6667, 0.4319], ["C", 0.3333, 0.1667, 0.4319], ["C", 0.5, 0.5, 0.4319], ["C", 0.6667, 0.8333, 0.4319], ["C", 0.5, 1.0, 0.4319], ["C", 0.6667, 0.3333, 0.4319], ["C", 0.8333, 0.6667, 0.4319], ["C", 0.8333, 0.1667, 0.4319], ["Si", 1.0, 0.5, 0.3894], ["Si", 0.1667, 0.8333, 0.3894], ["Si", 0.0, 0.0, 0.3894], ["Si", 0.1667, 0.3333, 0.3894], ["Si", 0.3333, 0.6667, 0.3894], ["Si", 0.3333, 0.1667, 0.3894], ["Si", 0.5, 0.5, 0.3894], ["Si", 0.6667, 0.8333, 0.3894], ["Si", 0.5, 1.0, 0.3894], ["Si", 0.6667, 0.3333, 0.3894], ["Si", 0.8333, 0.6667, 0.3894], ["Si", 0.8333, 0.1667, 0.3894], ["C", 0.1667, 0.6667, 0.3752], ["C", 0.3333, 0.0, 0.3752], ["C", 0.1667, 0.1667, 0.3752], ["C", 0.3333, 0.5, 0.3752], ["C", 0.5, 0.8333, 0.3752], ["C", 0.5, 0.3333, 0.3752], ["C", 0.6667, 0.6667, 0.3752], ["C", 0.8333, 0.0, 0.3752], ["C", 0.6667, 0.1667, 0.3752], ["C", 0.8333, 0.5, 0.3752], ["C", 0.0, 0.8333, 0.3752], ["C", 0.0, 0.3333, 0.3752], ["H", 0.1667, 0.6667, 0.3512], ["H", 0.3333, 0.0, 0.3512], ["H", 0.1667, 0.1667, 0.3512], ["H", 0.3333, 0.5, 0.3512], ["H", 0.5, 0.8333, 0.3512], ["H", 0.5, 0.3333, 0.3512], ["H", 0.6667, 0.6667, 0.3512], ["H", 0.8333, 0.0, 0.3512], ["H", 0.6667, 0.1667, 0.3512], ["H", 0.8333, 0.5, 0.3512], ["H", 0.0, 0.8333, 0.3512], ["H", 0.0, 0.3333, 0.3512], ["Si", 0.9981, 0.5042, 0.9979], ["Si", 0.1649, 0.8337, 0.0008], ["Si", 0.9995, 0.0006, 0.9994], ["Si", 0.165, 0.3331, 0.9982], ["Si", 0.3301, 0.6645, 0.9988], ["Si", 0.3329, 0.1683, 0.9998], ["Si", 0.4987, 0.4966, 0.9999], ["Si", 0.6661, 0.8299, 0.9986], ["Si", 0.5001, 0.0002, 0.0076], ["Si", 0.6683, 0.3351, 0.9999], ["Si", 0.8333, 0.6683, 0.9996], ["Si", 0.8354, 0.1675, 0.9985], ["C", 0.1667, 0.6674, 0.0135], ["C", 0.3335, 0.0018, 0.0143], ["C", 0.1664, 0.1673, 0.0138], ["C", 0.3321, 0.4992, 0.0134], ["C", 0.4991, 0.832, 0.0134], ["C", 0.4998, 0.3318, 0.0138], ["C", 0.6648, 0.665, 0.0138], ["C", 0.8317, 0.999, 0.0128], ["C", 0.6685, 0.1669, 0.0138], ["C", 0.8326, 0.5009, 0.0142], ["C", 0.9996, 0.8354, 0.0146], ["C", 0.9995, 0.3359, 0.0127], ["Si", 0.166, 0.6657, 0.056], ["Si", 0.3328, 0.0004, 0.0574], ["Si", 0.1665, 0.1671, 0.0561], ["Si", 0.3323, 0.4993, 0.0559], ["Si", 0.4998, 0.8323, 0.057], ["Si", 0.4998, 0.3336, 0.0563], ["Si", 0.6667, 0.6662, 0.0561], ["Si", 0.8335, 0.9995, 0.0558], ["Si", 0.6679, 0.1673, 0.0571], ["Si", 0.8333, 0.5005, 0.0562], ["Si", 0.9993, 0.8334, 0.0565], ["Si", 0.0002, 0.3341, 0.0556], ["C", 0.1667, 0.5, 0.0706], ["C", 0.3333, 0.8333, 0.0706], ["C", 0.1667, 1.0, 0.0706], ["C", 0.3333, 0.3333, 0.0706], ["C", 0.5, 0.6667, 0.0706], ["C", 0.5, 0.1667, 0.0706], ["C", 0.6667, 0.5, 0.0706], ["C", 0.8333, 0.8333, 0.0706], ["C", 0.6667, 1.0, 0.0706], ["C", 0.8333, 0.3333, 0.0706], ["C", 0.0, 0.6667, 0.0706], ["C", 0.0, 0.1667, 0.0706], ["Si", 0.1667, 0.5, 0.1131], ["Si", 0.3333, 0.8333, 0.1131], ["Si", 0.1667, 1.0, 0.1131], ["Si", 0.3333, 0.3333, 0.1131], ["Si", 0.5, 0.6667, 0.1131], ["Si", 0.5, 0.1667, 0.1131], ["Si", 0.6667, 0.5, 0.1131], ["Si", 0.8333, 0.8333, 0.1131], ["Si", 0.6667, 1.0, 0.1131], ["Si", 0.8333, 0.3333, 0.1131], ["Si", 0.0, 0.6667, 0.1131], ["Si", 0.0, 0.1667, 0.1131], ["C", 0.1667, 0.6667, 0.1273], ["C", 0.3333, 0.0, 0.1273], ["C", 0.1667, 0.1667, 0.1273], ["C", 0.3333, 0.5, 0.1273], ["C", 0.5, 0.8333, 0.1273], ["C", 0.5, 0.3333, 0.1273], ["C", 0.6667, 0.6667, 0.1273], ["C", 0.8333, 0.0, 0.1273], ["C", 0.6667, 0.1667, 0.1273], ["C", 0.8333, 0.5, 0.1273], ["C", 0.0, 0.8333, 0.1273], ["C", 0.0, 0.3333, 0.1273], ["Si", 0.1667, 0.6667, 0.1697], ["Si", 0.3333, 0.0, 0.1697], ["Si", 0.1667, 0.1667, 0.1697], ["Si", 0.3333, 0.5, 0.1697], ["Si", 0.5, 0.8333, 0.1697], ["Si", 0.5, 0.3333, 0.1697], ["Si", 0.6667, 0.6667, 0.1697], ["Si", 0.8333, 0.0, 0.1697], ["Si", 0.6667, 0.1667, 0.1697], ["Si", 0.8333, 0.5, 0.1697], ["Si", 0.0, 0.8333, 0.1697], ["Si", 0.0, 0.3333, 0.1697], ["C", 1.0, 0.5, 0.1837], ["C", 0.1667, 0.8333, 0.1837], ["C", 0.0, 0.0, 0.1837], ["C", 0.1667, 0.3333, 0.1837], ["C", 0.3333, 0.6667, 0.1837], ["C", 0.3333, 0.1667, 0.1837], ["C", 0.5, 0.5, 0.1837], ["C", 0.6667, 0.8333, 0.1837], ["C", 0.5, 1.0, 0.1837], ["C", 0.6667, 0.3333, 0.1837], ["C", 0.8333, 0.6667, 0.1837], ["C", 0.8333, 0.1667, 0.1837], ["Si", 1.0, 0.5, 0.2263], ["Si", 0.1667, 0.8333, 0.2263], ["Si", 0.0, 0.0, 0.2263], ["Si", 0.1667, 0.3333, 0.2263], ["Si", 0.3333, 0.6667, 0.2263], ["Si", 0.3333, 0.1667, 0.2263], ["Si", 0.5, 0.5, 0.2263], ["Si", 0.6667, 0.8333, 0.2263], ["Si", 0.5, 1.0, 0.2263], ["Si", 0.6667, 0.3333, 0.2263], ["Si", 0.8333, 0.6667, 0.2263], ["Si", 0.8333, 0.1667, 0.2263], ["C", 0.1667, 0.6667, 0.2404], ["C", 0.3333, 0.0, 0.2404], ["C", 0.1667, 0.1667, 0.2404], ["C", 0.3333, 0.5, 0.2404], ["C", 0.5, 0.8333, 0.2404], ["C", 0.5, 0.3333, 0.2404], ["C", 0.6667, 0.6667, 0.2404], ["C", 0.8333, 0.0, 0.2404], ["C", 0.6667, 0.1667, 0.2404], ["C", 0.8333, 0.5, 0.2404], ["C", 0.0, 0.8333, 0.2404], ["C", 0.0, 0.3333, 0.2404], ["H", 0.1667, 0.6667, 0.2645], ["H", 0.3333, 0.0, 0.2645], ["H", 0.1667, 0.1667, 0.2645], ["H", 0.3333, 0.5, 0.2645], ["H", 0.5, 0.8333, 0.2645], ["H", 0.5, 0.3333, 0.2645], ["H", 0.6667, 0.6667, 0.2645], ["H", 0.8333, 0.0, 0.2645], ["H", 0.6667, 0.1667, 0.2645], ["H", 0.8333, 0.5, 0.2645], ["H", 0.0, 0.8333, 0.2645], ["H", 0.0, 0.3333, 0.2645], ["O", 0.31, 0.6913, 0.7622], ["Ga", 0.7898, 0.9489, 0.7435], ["O", 0.3208, 0.0801, 0.8672], ["O", 0.6708, 0.3222, 0.9641], ["O", 0.5221, 0.2752, 0.9122], ["O", 0.6725, 0.8357, 0.6542], ["Zr", 0.1368, 0.134, 0.8659], ["O", 0.106, 0.5881, 0.8077], ["O", 0.6367, 0.5111, 0.8707], ["O", 0.3994, 0.4713, 0.909], ["Ga", 0.0018, 0.6778, 0.818], ["O", 0.838, 0.6653, 0.6532], ["O", 0.511, 0.5066, 0.6536], ["Zr", 0.3112, 0.3516, 0.8081], ["O", 0.2541, 0.8419, 0.8305], ["O", 0.1594, 0.3237, 0.9615], ["O", 0.0723, 0.2697, 0.8469], ["O", 0.6711, 0.0382, 0.8479], ["O", 0.3786, 0.6253, 0.8339], ["Zr", 0.4795, 0.5577, 0.8634], ["Zr", 0.3256, 0.0094, 0.6818], ["O", 0.5346, 0.8446, 0.7069], ["Zr", 0.5534, 0.9277, 0.8841], ["Zr", 0.0501, 0.6785, 0.6872], ["Ga", 0.0651, 0.1002, 0.7171], ["O", 0.667, 0.3337, 0.6513], ["O", 0.0688, 0.8309, 0.9152], ["Ga", 0.7985, 0.3665, 0.739], ["O", 0.3524, 0.8557, 0.8921], ["O", 0.0473, 0.8442, 0.7969], ["O", 0.2399, 0.8233, 0.7092], ["O", 0.1906, 0.1605, 0.9152], ["O", 0.8407, 0.5202, 0.7058], ["Zr", 0.9969, 0.19, 0.9319], ["O", 0.5248, 0.4915, 0.8168], ["O", 0.9757, 0.4156, 0.7564], ["O", 0.7816, 0.786, 0.7599], ["O", 0.3426, 0.6649, 0.9622], ["Ga", 0.3962, 0.2028, 0.7392], ["O", 0.5553, 0.7419, 0.8944], ["O", 0.9415, 0.318, 0.9079], ["O", 0.1432, 0.3303, 0.6523], ["O", 0.3262, 0.1588, 0.9625], ["O", 0.8459, 0.5248, 0.9117], ["Ga", 0.8432, 0.8344, 0.6762], ["Ga", 0.8196, 0.5272, 0.8689], ["O", 0.9996, 0.5057, 0.6525], ["Zr", 0.3168, 0.0263, 0.8073], ["O", 0.0051, 0.0121, 0.962], ["Ga", 0.9336, 0.9208, 0.7878], ["Zr", 0.195, 0.4869, 0.7399], ["O", 0.6564, 0.9992, 0.7534], ["O", 0.7607, 0.5185, 0.7583], ["O", 0.8076, 0.529, 0.8219], ["O", 0.5016, 0.0047, 0.6533], ["Zr", 0.5116, 0.2714, 0.8666], ["O", 0.0948, 0.2856, 0.7141], ["Zr", 0.9994, 0.3372, 0.6801], ["Ga", 0.3842, 0.3103, 0.9315], ["O", 0.9957, 0.5214, 0.9616], ["Zr", 0.7444, 0.3087, 0.9238], ["O", 0.4976, 0.0642, 0.7095], ["Ga", 0.1511, 0.9917, 0.9419], ["Ga", 0.8077, 0.6712, 0.7321], ["O", 0.4632, 0.9191, 0.7954], ["Zr", 0.6486, 0.4582, 0.6816], ["Zr", 0.663, 0.0476, 0.6869], ["O", 0.9378, 0.0883, 0.8903], ["O", 0.7349, 0.3196, 0.8718], ["O", 0.8142, 0.9879, 0.8015], ["O", 0.5146, 0.2052, 0.8215], ["O", 0.6796, 0.6638, 0.7001], ["O", 0.3519, 0.0337, 0.7618], ["O", 0.1712, 0.8345, 0.6529], ["O", 0.646, 0.8083, 0.9624], ["O", 0.8493, 0.9923, 0.7029], ["Zr", 0.1739, 0.8541, 0.8747], ["O", 0.1804, 0.3935, 0.783], ["O", 0.536, 0.3318, 0.7139], ["Zr", 0.876, 0.215, 0.8646], ["O", 0.9906, 0.9821, 0.6534], ["O", 0.6629, 0.0948, 0.9092], ["O", 0.9922, 0.0543, 0.7554], ["O", 0.0102, 0.6567, 0.8604], ["Zr", 0.639, 0.4079, 0.7937], ["Zr", 0.4881, 0.6503, 0.9372], ["O", 0.8401, 0.1701, 0.9617], ["O", 0.3468, 0.6647, 0.6531], ["O", 0.2089, 0.1368, 0.8155], ["O", 0.6777, 0.2504, 0.7717], ["O", 0.8398, 0.6791, 0.9637], ["O", 0.0448, 0.9303, 0.858], ["O", 0.8585, 0.2692, 0.8184], ["O", 0.7991, 0.2427, 0.7067], ["O", 0.3374, 0.1558, 0.652], ["O", 0.964, 0.8038, 0.7063], ["Ga", 0.9698, 0.6608, 0.9398], ["O", 0.4153, 0.314, 0.7729], ["Zr", 0.6893, 0.077, 0.7992], ["Zr", 0.4282, 0.8965, 0.7442], ["Zr", 0.4823, 0.6589, 0.6838], ["O", 0.1007, 0.5306, 0.7045], ["O", 0.1673, 0.8483, 0.9648], ["O", 0.489, 0.4836, 0.9626], ["O", 0.2393, 0.105, 0.7121], ["Ga", 0.3127, 0.7176, 0.8078], ["Ga", 0.0115, 0.3969, 0.7962], ["O", 0.8268, 0.1668, 0.6527], ["O", 0.3507, 0.3362, 0.8573], ["O", 0.3711, 0.5332, 0.7165]]}, "definitions": "The barrier for holes is the channel's valence edge less the insulator's, and that for electrons is the insulator's conduction edge less the channel's. By our own rule, the glass's valence edge passes over one filled level for every 20 anions, which in oxides usually puts it 0.2 to 0.7 eV under the highest, and with nitrogen can put it further. Its conduction edge passes over up to as many empty levels that are spread over fewer than ten atoms.", "run_times": ["r²SCAN and HSE06 on the channel's crystal (8 atoms): 8 s on 16 vCPUs (Intel Xeon).", "melt, quench and vibrations of the glass with PET-MAD, 6 runs (112 atoms): 2,018 to 3,136 s each on 4 vCPUs (AMD EPYC).", "r²SCAN relaxation of the glass in the DFT code, 6 runs (112 atoms): 100 to 1,210 s each on 16 vCPUs (AMD EPYC, Intel Xeon).", "levels of the glass in the DFT code, once with HSE06 and twice with dielectric-dependent PBE0, 6 runs (112 atoms): 332 to 694 s each on 16 vCPUs (AMD EPYC, Intel Xeon).", "melt and quench of the insulator on the channel with PET-MAD, 10 runs (278 atoms): 1,293 to 3,552 s each on 16 vCPUs (AMD EPYC).", "r²SCAN relaxation of the stack in the DFT code, 10 runs (374 atoms): 189 to 308 s each on 16 vCPUs (AMD EPYC, Intel Xeon)."]}